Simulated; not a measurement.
{"formula": "Sr2NiRhSn4", "space_group": "Amm2", "property": "orbital make-up of the electronic states", "method": {"name": "r²SCAN, with Löwdin's projections of the states", "program": "our DFT code", "known_error": "In our tests on 61 crystals, our DFT code and VASP agreed within 0.05 eV on a centre and 1 point on a share nine times in ten, but another choice of orbitals often changes a share by 10 to 60% of itself, and typically moves a centre by 0.1 eV, or by 0.3 for an early metal's d and 0.7 for a metal's p."}, "notes": ["Our DFT code projects the states on free atoms' orbitals, made orthogonal by Löwdin's method, and our own script averages over energy, so counts and shares are approximate.", "A shell's centre is the mean energy of the middle 80% of its filled states, over all its element's atoms, and its marks are the means around their 10% and 90% points. Its count includes its share of the bonds, so a formally empty shell has one too.", "Energies are from the Fermi level, and states are counted down to −12 eV, or −17 for Sn 5s and Sn 5p. A shell may have gaps between its marks, so its centre is a mean and needn't be a level. Weight in a distant band can pull a mark far out, and the centre too.", "Densities of states are of both spins, and are converged to about 5%, except beside narrow peaks and in dips. Those at the Fermi level are averaged over about 0.1 eV, so beside a steep edge they take in its tail.", "The rest of the states lies in shells that aren't named, such as most elements' outer s, or in no orbital, as between the atoms. Most metals' empty p shells aren't projected on, so their neighbours' counts and shares take in part of that weight.", "The empty d shell of Sr is projected on for the shares, and not for the counts.", "The d shell of Sr is wide enough to take in part of the neighbours' states, so its weight at the Fermi level can be too high.", "These states are calculated without spin–orbit coupling, which would split Sn 5p."], "structure": {"cell": {"a": 7.552, "b": 4.302, "c": 11.921}, "sites": [["Sr", "2a", 0, 0, 0], ["Sr", "2b", 0.5, 0, 0.1116], ["Ni", "2a", 0, 0, 0.2714], ["Rh", "2b", 0.5, 0, 0.8401], ["Sn", "4c", 0.1955, 0, 0.7142], ["Sn", "4c", 0.2962, 0, 0.3946]], "relaxed_in": "r²SCAN", "starting_structure": "a calculated one from the Open Quantum Materials Database"}, "values": {"filled_shells": {"Ni 3d": {"electrons_per_atom": 9.0, "centre_eV": -1.76, "lower_mark_eV": -2.8, "upper_mark_eV": -0.9}, "Rh 4d": {"electrons_per_atom": 8.6, "centre_eV": -2.38, "lower_mark_eV": -4.1, "upper_mark_eV": -1.1}, "Sn 5s": {"electrons_per_atom": 1.5, "centre_eV": -7.44, "lower_mark_eV": -9.7, "upper_mark_eV": -2.7}, "Sn 5p": {"electrons_per_atom": 3.0, "centre_eV": -2.85, "lower_mark_eV": -6.4, "upper_mark_eV": -0.7}}, "states_at_the_fermi_level_per_eV_per_atom": 0.4, "mean_states_per_eV_per_atom_in_ranges_from_the_fermi_level": {"−1.5 to 0 eV": 0.69, "−0.3 to 0 eV": 0.43, "0 to 0.3 eV": 0.38, "0 to 1.5 eV": 0.35}, "shares_at_the_fermi_level_percent": {"Sn 5p": 41, "Sr 4d": 18, "Rh 4d": 14, "Ni 3d": 14, "Sn 5s": 7, "the rest": 6}, "states_at_the_fermi_level_per_eV_per_atom_of_its_element": {"Sr 4d": 0.29, "Ni 3d": 0.45, "Rh 4d": 0.46, "Sn 5s": 0.054, "Sn 5p": 0.33}}, "ground_state": {"method": "r²SCAN", "program": "our DFT code", "energy_above_hull_meV_per_atom": 15, "magnetic_order": "none"}, "notes_on_the_results": {"notes": ["Within 1.5 eV of the Fermi level the density of states, per eV and atom and averaged over about 0.1 eV, is highest (1.38) at the lower end of that range. Within 1.5 eV of the Fermi level it is lowest (0.30) at +0.95 eV."]}, "run_times": {"this_property": ["Our DFT code, r²SCAN single point with density of states, 2 runs (8 atoms, 405 k-points, 2,304-point k-mesh for the density of states): 54 to 61 s each on 16 vCPUs (AMD EPYC).", "Of these, the runs added for the analysis of the shells (methods run: r²SCAN) used 16 vCPU-minutes.", "Of these, the runs added for the analysis of the Fermi level (methods run: r²SCAN) used 14 vCPU-minutes.", "A calculation may also rest on runs that weren't added for it."]}}